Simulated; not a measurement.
{"formula": "Ru6Al5As", "space_group": "Immm", "property": "relaxed structure and formation energy", "method": {"name": "r²SCAN", "program": "dft", "known_error": "On alloys and other crystals with few anions or none in our tests, it missed measured formation enthalpies by 0.05 eV per atom and volumes by 1.5% on average. Its competing phases and elements may have used one too. Put on one zero, their energies agreed within 0.13 meV per atom in nine of ten, but about one magnetic run in fifty ended in another state."}, "notes": ["A learned potential took the relaxation's first steps, and DFT finished it. No distortion of lower symmetry was looked for, except any that an order of spins or orbitals brings, so the crystal may be unstable against one.", "The hull is built from a list of measured and predicted phases of these elements, in the same method. Most of those were relaxed by a learned potential and then loosely by DFT, which in a few left the potential's cell as it was.", "In our tests the cohesive energies of 22 transition metals missed by 0.4 eV per atom on average, and a compound carries its elements' errors in proportion.", "The states at the Fermi level are averaged over about 0.1 eV.", "A label such as Ru1 counts that element's sites, in the structure's order.", "The formation energy is relative to hcp Ru, fcc Al and black As (not its usual form).", "Our list of phases has no other structure of this formula, so none was compared."], "values": {"formation_energy_eV_per_atom": -0.655, "energy_above_hull_meV_per_atom": 0, "cohesive_energy_eV_per_atom": 5.54, "band_gap_eV": 0.0, "states_at_fermi_level_per_eV_per_atom": 0.6, "unenhanced_sommerfeld_coefficient_mJ_per_K2_per_mol_of_atoms": 1.41, "density_g_per_cm3": 8.51, "volume_Å3_per_atom": 13.27, "magnetic_order": "none", "dimensions_of_bonding": 3, "is_polar": false, "nearest_neighbours_Å": {"Ru–As": 2.53, "Ru–Al": 2.55}, "neighbours": {"Ru1": "2 As at 2.55 Å, 6 Al (2 at 2.61, 2 at 2.62 and 2 at 2.64 Å) and 6 Ru (1 at 2.87, 4 at 2.95 and 1 at 3.11 Å)", "Ru2": "1 As at 2.53 Å, 7 Al at 2.55 to 2.62 Å and 6 Ru at 2.93 to 3.05 Å", "Al1": "8 Ru (4 at 2.56 and 4 at 2.62 Å), 4 Al at 2.97 Å and 2 As at 2.99 Å", "Al2": "8 Ru (4 at 2.60, 2 at 2.61 and 2 at 2.62 Å) and 6 Al (2 at 2.91, 2 at 2.97 and 2 at 2.99 Å)", "Al3": "8 Ru (2 at 2.55, 4 at 2.57 and 2 at 2.64 Å) and 4 Al (2 at 2.91 and 2 at 2.99 Å)", "As": "8 Ru (4 at 2.53 and 4 at 2.55 Å) and 6 Al (2 at 2.99 and 4 at 3.06 Å) [AsRu₈ cube]"}, "lowest_mixture_of_other_formulas": [{"formula": "RuAl", "space_group": "Pm-3m", "share_of_atoms": 0.833, "formation_energy_eV_per_atom": -0.712, "structure_is_from": "the Materials Project"}, {"formula": "RuAs2", "space_group": "Pnnm", "share_of_atoms": 0.125, "formation_energy_eV_per_atom": -0.451, "structure_is_from": "the Materials Project"}, {"formula": "Ru", "share_of_atoms": 0.042}], "energy_above_that_mixture_meV_per_atom": -5}, "structure": {"cell": {"a": 4.215, "b": 5.972, "c": 12.65}, "sites": [["Ru", "4g", 0, 0.26, 0], ["Ru", "8l", 0, 0.2453, 0.3371], ["Al", "2b", 0, 0.5, 0.5], ["Al", "4i", 0, 0, 0.1655], ["Al", "4j", 0.5, 0, 0.3243], ["As", "2c", 0.5, 0.5, 0]], "relaxed_in": "r²SCAN", "before_relaxation": {"source": "a calculated one from the Alexandria database", "space_group": "Immm", "cell": {"a": 4.251, "b": 6.016, "c": 12.743}, "sites": [["Ru", "4g", 0, 0.2595, 0], ["Ru", "8l", 0, 0.2456, 0.3369], ["Al", "2b", 0, 0.5, 0.5], ["Al", "4i", 0, 0, 0.1656], ["Al", "4j", 0.5, 0, 0.3245], ["As", "2c", 0.5, 0.5, 0]]}}, "notes_on_the_results": {"notes": ["The relaxed crystal is itself among the listed phases, one from Alexandria.", "No lower state came from starting with parallel or opposed spins."]}, "run_times": {"relaxation_and_ground_state": ["The learned potential PET-MAD, first guess at the structure, which DFT may not use (12 atoms): 14 s on 4 vCPUs (AMD EPYC).", "r²SCAN single point, 10 runs (12 atoms): from 12 s (192 k-points, light settings) to 27 s (192 k-points, spin-polarised, light settings) on 4 vCPUs (AMD EPYC), summing to 3.3 min.", "r²SCAN single point (24 atoms, 96 k-points, spin-polarised, light settings): 19 s on 16 vCPUs (AMD EPYC).", "r²SCAN relaxation, 2 runs (12 atoms): 11 s (243 k-points, 5 steps) and 13 s (540 k-points, 4 steps) on 16 vCPUs (AMD EPYC).", "r²SCAN single point with band energies (12 atoms, 320 k-points, bands at 235 k-points): 17 s on 16 vCPUs (AMD EPYC).", "Together these used 30 vCPU-minutes."]}}